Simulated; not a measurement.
{"formula": "Ba2AgGa3Ge4", "space_group": "P-4m2", "property": "orbital make-up of the electronic states", "method": {"name": "r²SCAN, with Löwdin's projections of the states", "program": "our DFT code", "known_error": "In our tests on 61 crystals, our DFT code and VASP agreed within 0.05 eV on a centre and 1 point on a share nine times in ten, but another choice of orbitals often changes a share by 10 to 60% of itself, and typically moves a centre by 0.1 eV, or by 0.3 for an early metal's d and 0.7 for a metal's p."}, "notes": ["Our DFT code projects the states on free atoms' orbitals, made orthogonal by Löwdin's method, and our own script averages over energy, so counts and shares are approximate.", "A shell's centre is the mean energy of the middle 80% of its filled states, over all its element's atoms, and its marks are the means around their 10% and 90% points. Its count includes its share of the bonds, so a formally empty shell has one too.", "Energies are from the Fermi level, and states are counted down to −12 eV, or −17 for Ba 5p, Ga 4s, Ga 4p, Ge 4s and Ge 4p. A shell may have gaps between its marks, so its centre is a mean and needn't be a level. Weight in a distant band can pull a mark far out, and the centre too.", "Densities of states are of both spins, and are converged to about 5%, except beside narrow peaks and in dips. Those at the Fermi level are averaged over about 0.1 eV, so beside a steep edge they take in its tail.", "The rest of the states lies in shells that aren't named, such as most elements' outer s, or in no orbital, as between the atoms. Most metals' empty p shells aren't projected on, so their neighbours' counts and shares take in part of that weight.", "The empty d shell of Ba is projected on for the shares, and not for the counts.", "The d shell of Ba is wide enough to take in part of the neighbours' states, so its weight at the Fermi level can be too high.", "These states are calculated without spin–orbit coupling, which would split Ba 5p."], "values": {"filled_shells": {"Ba 5p": {"electrons_per_atom": 5.9, "centre_eV": -13.92, "lower_mark_eV": -14.1, "upper_mark_eV": -12.8}, "Ag 4d": {"electrons_per_atom": 9.8, "centre_eV": -5.02, "lower_mark_eV": -5.6, "upper_mark_eV": -3.9}, "Ga 4s": {"electrons_per_atom": 1.2, "centre_eV": -6.77, "lower_mark_eV": -10.5, "upper_mark_eV": -2.7}, "Ga 4p": {"electrons_per_atom": 2.2, "centre_eV": -4.21, "lower_mark_eV": -10.3, "upper_mark_eV": -1.1}, "Ge 4s": {"electrons_per_atom": 1.5, "centre_eV": -8.43, "lower_mark_eV": -10.7, "upper_mark_eV": -3.0}, "Ge 4p": {"electrons_per_atom": 3.1, "centre_eV": -3.0, "lower_mark_eV": -7.5, "upper_mark_eV": -0.7}}, "states_at_the_fermi_level_per_eV_per_atom": 0.35, "mean_states_per_eV_per_atom_in_ranges_from_the_fermi_level": {"−1.5 to 0 eV": 0.36, "−0.3 to 0 eV": 0.28, "0 to 0.3 eV": 0.31, "0 to 1.5 eV": 0.36}, "shares_at_the_fermi_level_percent": {"Ge 4p": 44, "Ga 4p": 18, "Ba 5d": 13, "Ga 4s": 9, "Ge 4s": 7, "Ag 4d": 2, "the rest": 7}, "states_at_the_fermi_level_per_eV_per_atom_of_its_element": {"Ba 5d": 0.22, "Ag 4d": 0.061, "Ga 4s": 0.1, "Ga 4p": 0.21, "Ge 4s": 0.064, "Ge 4p": 0.38}}, "structure": {"cell": {"a": 4.709, "c": 10.312}, "sites": [["Ba", "2g", 0, 0.5, 0.2486], ["Ag", "1a", 0, 0, 0], ["Ga", "1b", 0.5, 0.5, 0], ["Ga", "2g", 0, 0.5, 0.6221], ["Ge", "1c", 0.5, 0.5, 0.5], ["Ge", "1d", 0, 0, 0.5], ["Ge", "2g", 0, 0.5, 0.8702]], "relaxed_in": "r²SCAN", "starting_structure": "a calculated one from the Alexandria database"}, "ground_state": {"method": "r²SCAN", "program": "our DFT code", "energy_above_hull_meV_per_atom": 62, "magnetic_order": "none"}, "notes_on_the_results": {"notes": ["Within 1.5 eV of the Fermi level the density of states, per eV and atom and averaged over about 0.1 eV, is highest (0.49) at −1.15 eV. Within 1.5 eV of the Fermi level it is lowest (0.26) at −0.30 eV."]}, "run_times": {"this_property": ["Our DFT code, r²SCAN single point with density of states, 2 runs (10 atoms, 256 k-points, 1,372-point k-mesh for the density of states): 39 to 42 s each on 16 vCPUs (AMD EPYC).", "Of these, the runs added for the analysis of the shells (methods run: r²SCAN) used 11 vCPU-minutes.", "Of these, the runs added for the analysis of the Fermi level (methods run: r²SCAN) used 10 vCPU-minutes.", "A calculation may also rest on runs that weren't added for it."]}}